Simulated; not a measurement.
{"formula": "WRh3", "space_group": "P6_3/mmc", "property": "surface energy and work function", "of": {"face": "(0 0 0 1)", "termination": "WRh3, with WRh3 at 2.17 Å beneath it as cut"}, "method": {"name": "r²SCAN on a slab", "program": "dft", "known_error": "In our r²SCAN tests, work functions were 0.2 eV too low on average and up to 0.7 (37 faces of 16 crystals), and five elements' mean surface energies within 21% of measurement; compounds' are untested."}, "notes": ["The surface stress is rough: in our test on one face of a metal, it went from 0.8 to 1.9 N/m with the mesh and the thickness.", "The cut breaks 23.2 Rh–Rh (2.68 Å) and 23.2 W–Rh (2.68 Å) bonds per nm², for the two new faces together.", "The slab is bare and stoichiometric. A learned potential (PET-OMat) chose its cut and starting positions, from which r²SCAN relaxed it. A reconstruction may have been missed, and no other thickness was tried.", "The values leave out spin–orbit coupling."], "caution": "The crystal's structure or ground state is in some doubt; see the notes after the results.", "values": {"surface_energy_J_per_m2": 2.6, "work_function_eV": 5.28, "tensile_surface_stress_averaged_over_directions_N_per_m": 3.7, "outer_atoms_move_out_from_slab_middle_A": {"W": -0.15, "Rh": -0.02}}, "structure": {"cell": {"a": 5.467, "c": 4.34}, "sites": [["W", "2c", "1/3", "2/3", 0.25], ["Rh", "6h", 0.833, 0.666, 0.25]], "relaxed_in": "r²SCAN", "starting_structure": "a measured one from the Crystallography Open Database", "slab": {"atoms": 24, "thickness_A": 13.0, "surface_cell": {"a": 5.47, "b": 5.47, "gamma": 120.0}}}, "ground_state": {"method": "r²SCAN", "program": "dft", "energy_above_hull_meV_per_atom": 0, "magnetic_order": "none"}, "notes_on_the_results": {"notes": ["The remaining notes are on the crystal's structure and ground state.", "Learned potentials relaxed some other structures of this formula and put them higher, and DFT didn't calculate them, so one may still be lower."]}, "run_times": {"this_property": ["The learned potential PET-OMat, first guess at the structure, which DFT may not use (8 atoms): 7 s on 4 vCPUs (AMD EPYC).", "The learned potential PET-OMat, screening and relaxations of candidate slabs, 3 runs (at most 112 atoms): from 22 s (1 face) to 1.9 min (12 faces) on 16 vCPUs (Intel Xeon), summing to 3.1 min.", "r²SCAN relaxation in a fixed cell, 4 runs (cell with vacuum): from 20 s (24 atoms, 49 k-points, 3 steps) to 3.5 min (32 atoms, 49 k-points, 6 steps) on 16 vCPUs (AMD EPYC), summing to 7.5 min.", "r²SCAN single point, 4 runs (cell with vacuum): from 13 s (24 atoms, 100 k-points) to 1.8 min (32 atoms, 100 k-points) on 16 vCPUs, summing to 3.9 min.", "r²SCAN single point, 3 runs (8 atoms): from 18 s (1,500 k-points) to 86 s (2,100 k-points) on 4 vCPUs (AMD EPYC), summing to 3.0 min.", "Together these used 4.1 vCPU-hours.", "These runs were for 4 cuts of its faces together."]}}